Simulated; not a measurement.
{"formula": "Cu2MnGaS4", "space_group": "I-42m", "property": "magnetic ground state among collinear orders", "method": {"name": "r²SCAN", "program": "dft", "known_error": "On metals of V to Ni other than oxides and halides in our tests, it told rightly whether a magnet has a net moment or is an antiferromagnet in 82 of 96, made strong magnets' net moments 14% too large on average, and gave moments to 13 of 22 that have no magnetic order. Its competing phases and elements may have used one too. Put on one zero, their energies agreed within 0.13 meV per atom in nine of ten, but about one magnetic run in fifty ended in another state."}, "notes": ["The moments are spins alone, and a site's is that within a sphere whose radius is about 0.4 of its atom's shortest bond.", "The polarisation is averaged over about 0.1 eV.", "Without a U, r²SCAN can turn an insulating sulfide or selenide with moments into a metal, as r²SCAN did GaV₄S₈ in our tests, though most such metals had no gap in HSE06 either.", "r²SCAN can give a metal moments that are too large, or that the real one lacks, and can choose the wrong order."], "caution": "Some of these results are doubtful; see the notes after them.", "values": {"magnetic_order": "ferromagnetic", "kind_of_order_is_decided_in_this_method": true, "net_moment_μB_per_formula_unit": 4.0, "magnetisation_T": 0.31, "site_moments_μB": {"Cu": -0.16, "Mn": 3.99, "S": -0.04}, "spin_polarisation_at_fermi_level_percent": 100, "whole_band_gap_of_the_insulating_spin_eV": 1.7, "list_of_orders": [{"order": "parallel spins", "energy_meV_per_magnetic_atom": 0}, {"order": "spins opposed in 1/4 of the Mn–Mn pairs at 5.35 Å and 1/4 at 6.49 Å", "energy_meV_per_magnetic_atom": 38}, {"order": "spins opposed in all of the Mn–Mn pairs at 5.35 Å and half at 6.49 Å", "energy_meV_per_magnetic_atom": 73}, {"order": "spins opposed in half of the Mn–Mn pairs at 5.35 Å and half at 6.49 Å", "energy_meV_per_magnetic_atom": 81}]}, "structure": {"cell": {"a": 5.346, "c": 10.558}, "sites": [["Cu", "4d", 0, 0.5, 0.25], ["Mn", "2a", 0, 0, 0], ["Ga", "2b", 0, 0, 0.5], ["S", "8i", 0.2438, 0.2438, 0.3714]], "relaxed_in": "r²SCAN", "starting_structure": "a calculated one from the Alexandria database"}, "ground_state": {"method": "r²SCAN", "program": "dft", "energy_above_hull_meV_per_atom": 8}, "notes_on_the_results": {"notes": ["By their coarse meshes of k-points, the list's energies can be several meV off.", "This is the lowest state found from seven collinear starts. The list's distances and energies, per Mn, are from rougher runs with fewer k-points, on the structure relaxed from parallel spins. With the two compared states relaxed and with the full k-points, the best other state of short period lies 70 meV per Mn higher. An order that turns over less often, as with two layers up and two down, lies closer to parallel spins, at +36 meV per Mn with the full k-points, but isn't counted as the best other state. The list leaves out further states, from +95 up.", "The Mn ions lie on a symmetry axis and, by a rough count from the net moment, may have their d level partly filled. Uniform strains that split it led to no clearly lower state, but no run started from a Jahn–Teller distortion that alternates from ion to ion. So r²SCAN could have missed a gap that needs such a distortion, or an order of the orbitals or charges.", "It is a half-metal, with its gap in the minority spin."]}}